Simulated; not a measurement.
{"formula": "Zr2RhPt", "space_group": "Amm2", "property": "optical response and colour of a metal", "method": {"name": "r²SCAN", "program": "dft", "known_error": "In our tests on 21 metals, its reflectance near 633 nm missed the measured one by 4 percentage points in the median, but by 19 to 28 in copper, TiN and AuAl₂, and in an earlier test by 38 in VN."}, "notes": ["The spectrum is that of independent particles, without local fields or spin–orbit coupling. The free electrons' damping isn't calculated, but taken as 0.1 eV. The transitions between bands are smeared by 0.1 eV, and their lifetimes, which would smooth peaks and dips, are left out.", "A reflectance is a flat surface's at normal incidence, and the colour is that of its mirror reflection in daylight. They and ε are means over polarisations. The film is free-standing and has that mean ε, and the sunlight is AM1.5G. The sphere is far smaller than the wavelength, and a value for a range is a mean over photon energy.", "The lowest plasmon is taken as the first energy at which ε₁ rises through zero with an ε₂ under 2, or under 5 if that zero is sharp. The strongest peak of energy loss can lie far higher. Over 8 eV ε₁ often grazes zero, so the plasmon can be many eV wide, and another zero could have counted. Its energy hasn't been tested against measurement."], "structure": {"cell": {"a": 4.292, "b": 3.392, "c": 10.248}, "sites": [["Zr", "2a", 0, 0, 0], ["Zr", "2b", 0.5, 0, 0.2843], ["Rh", "2a", 0, 0, 0.7399], ["Pt", "2b", 0.5, 0, 0.5547]], "relaxed_in": "r²SCAN", "starting_structure": "a calculated one from the Open Quantum Materials Database"}, "values": {"unscreened_plasma_energy_of_free_electrons_eV": 4.27, "least_unscreened_plasma_energy_over_polarisations_eV": 3.76, "polarisation_of_plasmon_and_onset": "along b", "lowest_plasmon_eV": 12.55, "interband_onset_eV": null, "reflectance_percent": {"450 nm": 51, "550 nm": 53, "633 nm": 54, "650 nm": 54}, "permittivity_at_633_nm": {"ε1": 1.4, "ε2": 21}, "interband_ε2": {"0.5 eV": 63, "0.75 eV": 45, "1 eV": 35, "1.25 eV": 29, "1.5 eV": 23, "2 eV": 20, "3 eV": 15, "5 eV": 11}, "colour_CIELAB": {"L*": 78, "a*": 0, "b*": 1, "C*": 2}, "sunlight_absorbed_by_an_opaque_piece_percent": 42, "daylight_through_a_10_nm_film_percent": 22, "width_of_hyperbolic_range_eV": 0.0, "absorption_of_a_small_sphere_in_water_um2_per_um3": {"400 to 700 nm": 13, "700 to 1350 nm": 5.2}, "mean_interband_ε2_from_800_to_2500_nm": 37}, "ground_state": {"method": "r²SCAN", "program": "dft", "energy_above_hull_meV_per_atom": 11, "magnetic_order": "none"}, "notes_on_the_results": {"notes": ["The free electrons' plasma energy is 4.27 eV (4.5 along a, 4.5 along b and 3.8 along c). The plasmon is given for light polarised along b, where the crystal conducts best. That polarisation's ε₁ first rises through zero at 3.18 eV, but with an ε₂ of 12 that is too damped to count as a plasmon. The lowest zero that is sharp, or has little loss, is the plasmon at 12.55 eV.", "For light polarised along b, the ε₂ of the transitions between bands is already over 1 at 0.3 eV, the lowest energy that is looked at, so no onset is given. A clear window, in which it stays under 1 just above the plasmon, is looked for only where the plasmon lies under 5 eV.", "At 633 nm, by axis, ε is 8.8 + 18i along a, −9.1 + 24i along b and 4.5 + 20i along c. Depending on the polarisation, it reflects 47% along a, 65% along b and 50% along c, a contrast of 17 points by the unrounded values.", "The absorption of a small sphere of it in water has no strong, clear peak between 0.5 and 5 eV, but rises to 48 μm² per μm³ by 5 eV. The sphere's plasmon needs ε₁ near −3.5 and a small ε₂.", "From 1.10 eV to 3.18 eV, ε₁ is negative for one polarisation and positive for another, and that is the widest of several such stretches. But to count as hyperbolic it has to be larger in size than ε₂ in both, and no such range is 0.05 eV wide. Within that stretch it comes nearest at 2.04 eV, where ε is 9.5 + 19i along a, −8.7 + 20i along b and 5.7 + 19i along c."]}, "run_times": {"this_property": ["r²SCAN single point with independent-particle optics (4 atoms, 756 k-points, 378-point k-mesh for the optics, 74 bands, k·p interpolation between the k-points): 51 s on 4 vCPUs (AMD EPYC)."]}}